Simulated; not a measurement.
{"formula": "Na3OCl", "space_group": "Pm-3m", "property": "point defect", "of": {"defect": "O on Cl's site"}, "method": {"name": "r²SCAN supercell at one k-point, searched from several starting structures in PBEsol, corrected for its size, and set against HSE06's band edges", "program": "VASP 6.6.1, with our DFT code for the band edges and the permittivity, and pydefect 0.10.1 for the correction"}, "notes": ["Charges from +1 to −1 were calculated, in a supercell of 50 atoms whose images lie 10.0 Å apart. There, at one mean-value k-point, away from Γ, VASP relaxed twelve defect structures with PBEsol, and then, with r²SCAN, the best at each charge that the defect held. A relaxation stops, often at its first step in the second functional, once it is predicted to gain under 4 meV more in the first or 8 meV in the second, and that gain is counted. One that runs out of steps may have up to 50 meV left. The size correction (after Kumagai and Oba) uses a static permittivity of 14.5.", "The remaining notes are on the crystal's structure and ground state.", "The gap in r²SCAN is typically 20 to 30% too narrow, by our tests."], "caution": "Some of these results are doubtful; see the notes after them.", "structure": {"cell": {"a": 4.466}, "sites": [["Na", "3c", 0, 0.5, 0.5], ["O", "1b", 0.5, 0.5, 0.5], ["Cl", "1a", 0, 0, 0]], "relaxed_in": "r²SCAN", "starting_structure": "a measured one from the Crystallography Open Database"}, "values": {"host_band_gap_eV": 3.58, "stable_charges": [0, -1], "transition_levels": [{"charges": "0/-1", "above_valence_band_eV": 1.4, "below_conduction_band_eV": 2.18}], "formation_energy_with_fermi_level_at_valence_band_top_eV": {"0": 1.22, "-1": 2.62}, "formation_energy_with_fermi_level_in_mid_gap_eV": 0.83, "growth_for_these_energies": {"favours_the_defect": "most", "chemical_potentials_from_elements_at_0_K_eV": {"O": -1.1, "Cl": -2.71}, "in_equilibrium_with": ["the phases into which the crystal would decompose, in its place", "O₂ gas at 1000 K and 1 bar", "solid NaCl from the Materials Project", "solid Na₂O from the Materials Project"]}, "opposite_growth": {"chemical_potentials_from_elements_at_0_K_eV": {"O": -4.07, "Cl": -4.2}, "in_equilibrium_with": ["the phases into which the crystal would decompose, in its place", "elemental Na", "solid NaCl from the Materials Project", "solid Na₂O from the Materials Project"], "adds_to_formation_energy_eV": 1.48}, "unpaired_electrons": {"0": 1, "-1": 0}, "capture_of_a_carrier": {"charge_before": 0, "captures": "electron", "zero_phonon_line_eV": 2.18, "relaxation_energy_eV": 1.35, "mean_phonon_energy_meV": 33, "huang_rhys_factor": 40.6, "classical_barrier_to_nonradiative_capture_eV": 0.13, "emission_peak_if_radiative_eV": 0.83, "emission_width_at_300_K_eV": 0.66}}, "ground_state": {"method": "r²SCAN", "program": "our DFT code", "energy_above_hull_meV_per_atom": 7, "magnetic_order": "none"}, "notes_on_the_results": {"notes": ["Aligned by the mean electrostatic potential, HSE06's valence-band top lies 0.78 eV below r²SCAN's, and its conduction-band bottom 0.09 eV above r²SCAN's, whose gap is 2.71 eV with the supercell's settings. Unless it is said below, a deep level stays put while those edges move, so its depth changes by that edge's shift.", "At a charge of −1, it has 8 Na at 2.43 to 2.94 Å, where Cl had 12 Na at 3.16 Å (of which 4 Na are now 3.82 to 3.96 Å away), and lies 0.7 Å off the site, and 3 Na atoms have moved 0.6 to 0.7 Å towards the defect's site. At a charge of 0, with one unpaired electron and 68% of the atoms' spin on one O, it has 7 Na at 2.36 to 3.07 Å, where Cl had 12 Na at 3.16 Å (of which 5 Na are now 3.86 to 4.29 Å away), and lies 1.0 Å off the site.", "These energies put the crystal 7 meV per atom above its competing phases of other formulas, which is within the functional's error, so it is taken as level with them, which narrows the chemical potentials' range or fixes them.", "At a charge of 0 the defect can capture an electron from the conduction-band bottom, which frees 2.18 eV. The atoms then move, by 4.8 amu^½ Å in mass-weighted distance, and give 1.35 eV to phonons, so the emission peaks at 0.83 eV. Of that relaxation, 0.58 eV is the correction for the cell's size, mostly for the ions' polarisation beyond it. The motion and its forces are only those within the cell. By the forces that set off that motion, the phonons' mean energy is 33 meV, and so the Huang–Rhys factor is 41. That makes the band 0.50 eV wide at half its height in the cold, and 0.66 eV at 300 K. The two states' parabolas cross 0.13 eV up, which is the classical barrier to capture without light. Any error in HSE06's gap passes into these energies. Stiff modes rule the phonons' mean energy, so the Huang–Rhys factor is a lower bound. In our tests in GaN, this method's emission peaks were 0.15 to 0.9 eV too low.", "At a charge of +1 at least one starting structure didn't settle, or rearranged the whole cell, and is left out.", "Cl₂ and O₂ are taken as no richer than at 1000 K and 1 bar, and all else is at 0 K. With the Fermi level less than 0.96 eV below the conduction-band bottom its energy is below zero, so it would form until it had pushed the Fermi level back.", "Only the nearest neighbours are listed, so longer bonds may be left out. HSE06 often makes so wide a gap too narrow, by a few tenths of an eV or, in the widest, by over 2 eV, so levels may lie further from one edge or both than is given, and one just inside the true gap may be missed. The edges' error also passes into the formation energies of charged states, and of those with a shallow or localised carrier.", "Another form of this crystal is 3 meV per atom lower, so this one may be unstable to a distortion that this supercell can't hold."], "on_the_method": {"known_error": "This sort of defect wasn't checked systematically, but donors' levels deeper than 0.1 eV were 0.4 eV from measured ones on average, and anion vacancies' 0.6 eV; formation energies were 0.5 eV off for Schottky and Frenkel pairs, nearly all in halides, and a like calculation of neutral oxygen vacancies was 0.8 eV off."}}, "run_times": {"this_property": ["Our DFT code, r²SCAN single point, 2 runs (5 atoms): 3 s (500 k-points) and 4 s (5×5×5 k-mesh) on 4 vCPUs (Intel Xeon).", "Our DFT code, HSE06 single point with band energies (5 atoms, 5×5×5 k-mesh, bands at 2 k-points): 6 s on 16 vCPUs (AMD EPYC).", "Our DFT code, r²SCAN single point with band energies (5 atoms, 256 k-points, bands at 4 k-points): 5 s on 4 vCPUs (Intel Xeon).", "Our DFT code, r²SCAN DFPT Γ-point phonons, permittivity and Born charges with their ground state (5 atoms, 256 k-points, further k-points of its own for the field's response): 31 s on 4 vCPUs (AMD EPYC).", "pydefect, finite-size charge corrections, 12 runs: 1 to 3 s each on 4 vCPUs, summing to 28 s.", "Its runs, timed or not, include those on the perfect crystal, and any on an element, but not those behind its hull of competing phases."]}}